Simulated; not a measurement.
{"material": "amorphous SiO₂/largely crystalline HfO₂ with an oxide layer of 75% Nb and 25% Li", "family": "dipole layers between amorphous silica and largely crystalline hafnia", "design": {"dopant": "Li", "codopant": "Nb", "share": 75}, "added_cations_1e14_per_cm2": {"Li": 1.81, "Nb": 5.44}, "method": "Learned potentials made this structure. NEP89 quenched the two films, and PET-MAD relaxed them, and then, with every mass set to 25 u, melted the middle of the stack at 5000 K, held it at 3200 K for 4.5 ps, cooled it to 1400 K in 9 ps and then to 100 K, and relaxed it. r²SCAN at 500 eV (PAW, Γ point, dipole correction) then relaxed it for up to 12 steps, towards 0.12 eV/Å. Atoms tagged 0 stayed where the potentials put them, and those tagged 2 moved as one body. The undoped stacks' and crystalline oxides' values were calculated beforehand in the DFT code, with the same PAW files. A threshold shift is the vacuum step of a blank, which is the same stack with a layer of HfO₂, less this stack's.", "check_against_measurements": "This method missed its check: for six elements, differences between mean shifts were 0.32 V off, where 0.25 was allowed and predicting no change gives 0.44. That supports a large change's direction, and not its size. The other quantities are unchecked. No measured shift was compared for Li. No measured shift was compared for Nb.", "limits": "There is no silicon channel, gate metal or fixed charge, and the layer was put at the interface by hand. The potentials have no explicit long-range electrostatics. PET-MAD's energies favour large dipoles more than r²SCAN's do, so it probably exaggerates differences between layers. The slab's free faces can set its gap. The melt's height is fixed by an assumed volume for each oxide, which the added thickness mostly repeats.", "note": "This is one small glass. Its step scatters from glass to glass by 0.6 to 1.2 V, depending on the layer, so only the mean of many is a prediction. A state's shares are as the DFT code divides it among the atoms, and another division would give other shares.", "zero_of_the_shifts": "The blank only adds HfO₂ to HfO₂, which should shift nothing, yet its vacuum step lies 0.26 ± 0.05 V from that of the stack with no layer, for an unknown cause. So the zero of these shifts is unsure by about that much, and those from the blank were mostly more negative than the measured ones.", "threshold_shift_of_all_cells_V": {"mean": -0.38, "standard_error": 0.066, "cells": 128, "mean_from_the_stack_with_no_layer": -0.116}, "r2SCAN": {"vacuum_step_hafnia_less_silica_eV": -1.295, "slab_gap_eV": 3.486, "highest_filled_state_shares": {"O": 0.95, "Si": 0.02, "Hf": 0.01, "Nb": 0.01, "Li": 0.0}, "lowest_empty_state_shares": {"O": 0.31, "Si": 0.01, "Hf": 0.05, "Nb": 0.64, "Li": 0.0}, "threshold_shift_V": -0.324, "largest_force_left_eV_per_angstrom": 0.422, "dopants": {"Li": {"effective_coordination_number": 3.38, "oxygen_bond_angstrom": 2.01, "share_of_its_oxygens_on_Si": 0.29, "share_of_its_oxygens_on_Hf": 0.57}, "Nb": {"effective_coordination_number": 4.46, "oxygen_bond_angstrom": 1.906, "share_of_its_oxygens_on_Si": 0.16, "share_of_its_oxygens_on_Hf": 0.72}}, "Si_O_Si_bridges": 43, "oxygens_on_one_Si": 10, "O_O_bonds": 0}, "structure_from_the_learned_potentials": {"cell_angstrom": [10.5, 10.5, 29.0], "elements": "O O O O O O Si Si O Si Si O Si Si O O O Si O O O O O Si O Si O O O O O O Si O O Si Si Si O Si O O O O Si O O O Si O O Si Si Si O Si O O O Si O Si O O O Si O O O Si O O O Hf O Hf O O Hf O O O O O Hf Hf O O O O O O Hf O Hf O O O O Hf O O O O O O Hf Hf Hf Hf O O Hf O O O Hf Hf O O O Hf O O O Hf Hf Hf O Hf O O O Hf Hf O O Hf O O O O O Hf O O O Nb Nb Li O O O O O Nb O O Nb O Nb O O O Nb O O Li", "tags": "010010110101110000001111100001100101110110010101000011100010001111111111211221122212122212112112111122211112121122222122212122222121121112112111111111111111111111111111", "positions_angstrom": [[6.141, 8.973, 7.317], [0.392, 4.015, 12.277], [9.391, 1.949, 9.077], [10.166, 5.298, 6.271], [0.893, 7.8, 9.932], [6.963, 2.756, 8.429], [8.383, 3.225, 9.265], [4.125, 1.254, 16.322], [1.742, 6.793, 5.499], [4.568, 8.911, 10.493], [8.683, 5.002, 6.877], [8.523, 0.284, 11.086], [9.384, 3.404, 12.329], [2.334, 0.325, 11.157], [5.403, 3.307, 6.471], [3.148, 7.397, 7.675], [1.824, 9.548, 8.0], [3.17, 6.574, 6.271], [3.683, 3.306, 8.449], [4.172, 9.455, 9.066], [7.846, 8.55, 12.05], [9.664, 1.898, 12.834], [9.46, 6.618, 11.301], [3.172, 2.69, 9.826], [4.646, 7.282, 10.384], [0.199, 6.823, 6.021], [8.494, 9.266, 6.593], [4.538, 7.1, 5.542], [6.724, 8.22, 5.021], [4.379, 2.529, 10.909], [6.625, 0.517, 12.871], [7.877, 6.436, 6.655], [0.592, 8.653, 8.587], [2.061, 3.765, 10.322], [10.077, 9.801, 9.07], [9.034, 0.407, 9.53], [0.493, 7.233, 11.402], [7.22, 10.027, 11.737], [7.638, 0.006, 8.831], [7.902, 7.009, 11.469], [5.286, 8.75, 13.903], [3.407, 5.007, 6.522], [8.854, 4.558, 8.45], [1.637, 6.107, 11.643], [5.357, 8.448, 5.96], [8.59, 4.223, 13.487], [4.016, 9.436, 6.302], [2.214, 1.11, 12.566], [8.147, 7.855, 5.811], [7.968, 3.675, 6.191], [6.979, 1.038, 6.484], [7.304, 10.127, 7.304], [4.664, 3.688, 11.999], [5.569, 5.993, 9.914], [5.955, 9.629, 10.831], [4.506, 4.257, 7.438], [0.11, 7.644, 7.423], [5.345, 5.358, 8.351], [0.486, 8.22, 12.698], [3.329, 9.028, 7.75], [9.567, 7.525, 5.043], [6.842, 2.643, 6.819], [8.503, 3.515, 10.891], [1.557, 0.182, 18.293], [3.404, 9.564, 11.462], [6.141, 1.66, 13.916], [5.316, 4.873, 11.07], [3.503, 10.241, 16.663], [7.099, 6.579, 10.103], [1.823, 4.508, 11.743], [0.807, 10.299, 11.084], [2.601, 1.181, 9.795], [10.35, 3.508, 23.977], [1.754, 6.357, 19.876], [3.28, 10.361, 20.28], [10.348, 10.198, 22.451], [5.098, 9.08, 22.164], [6.862, 5.15, 20.395], [5.082, 6.143, 19.842], [5.098, 6.358, 21.965], [5.099, 3.828, 22.155], [6.846, 3.509, 23.974], [6.698, 2.495, 19.644], [8.598, 9.083, 22.158], [5.037, 1.197, 19.756], [6.848, 4.947, 22.445], [10.351, 6.314, 23.916], [10.346, 1.065, 23.928], [8.087, 2.303, 17.638], [1.597, 9.078, 22.16], [10.35, 5.605, 20.302], [5.635, 3.02, 13.138], [1.597, 7.606, 23.548], [3.437, 2.339, 19.935], [1.482, 0.38, 16.176], [8.599, 3.833, 22.162], [4.574, 6.088, 14.498], [6.543, 7.429, 19.23], [7.429, 1.832, 14.91], [7.095, 9.251, 18.58], [5.106, 1.107, 21.967], [8.598, 6.361, 21.962], [3.345, 8.754, 23.979], [8.818, 0.108, 18.351], [3.282, 5.102, 20.302], [5.177, 4.771, 18.318], [8.46, 5.097, 15.212], [1.598, 2.359, 23.553], [8.482, 6.276, 19.82], [5.098, 7.607, 23.551], [1.516, 9.988, 14.416], [4.936, 1.141, 14.893], [10.35, 4.945, 22.445], [3.349, 6.312, 23.92], [1.603, 6.356, 21.962], [10.346, 8.756, 23.975], [3.348, 10.192, 22.45], [10.426, 9.323, 18.618], [6.848, 6.315, 23.919], [6.849, 8.756, 23.977], [8.599, 1.113, 21.967], [1.554, 1.544, 19.889], [1.6, 3.826, 22.158], [8.93, 8.043, 18.963], [3.35, 3.506, 23.976], [3.349, 4.944, 22.446], [8.597, 7.611, 23.547], [5.1, 2.361, 23.549], [3.351, 1.064, 23.92], [8.577, 1.498, 19.857], [1.594, 1.106, 21.97], [1.885, 7.276, 14.911], [7.062, 6.307, 12.683], [6.848, 10.199, 22.452], [0.26, 0.277, 12.902], [10.397, 10.422, 20.349], [10.024, 4.172, 16.095], [8.599, 2.36, 23.554], [5.182, 9.908, 18.637], [10.244, 2.477, 20.001], [6.853, 1.066, 23.928], [9.44, 9.686, 14.208], [7.016, 10.431, 20.275], [3.285, 9.155, 18.583], [3.217, 4.218, 12.585], [2.683, 1.967, 15.958], [10.149, 1.184, 16.044], [6.842, 3.898, 17.999], [0.082, 8.302, 14.699], [3.62, 9.993, 13.592], [0.331, 9.008, 16.583], [1.211, 5.764, 17.984], [1.426, 8.202, 19.204], [2.738, 4.662, 16.116], [7.166, 6.8, 15.491], [1.131, 4.21, 17.027], [9.667, 6.737, 14.919], [8.269, 5.074, 18.214], [8.31, 0.965, 16.341], [7.256, 9.927, 16.621], [3.228, 6.458, 15.761], [6.886, 4.154, 16.176], [3.695, 7.521, 17.159], [3.678, 7.558, 19.784], [6.067, 7.166, 14.075], [4.893, 1.933, 17.589], [1.569, 2.96, 18.253], [3.674, 3.488, 18.478]]}, "structure_after_r2SCAN": {"cell_angstrom": [10.5, 10.5, 29.0], "elements": "O O O O O O Si Si O Si Si O Si Si O O O Si O O O O O Si O Si O O O O O O Si O O Si Si Si O Si O O O O Si O O O Si O O Si Si Si O Si O O O Si O Si O O O Si O O O Si O O O Hf O Hf O O Hf O O O O O Hf Hf O O O O O O Hf O Hf O O O O Hf O O O O O O Hf Hf Hf Hf O O Hf O O O Hf Hf O O O Hf O O O Hf Hf Hf O Hf O O O Hf Hf O O Hf O O O O O Hf O O O Nb Nb Li O O O O O Nb O O Nb O Nb O O O Nb O O Li", "tags": "010010110101110000001111100001100101110110010101000011100010001111111111211221122212122212112112111122211112121122222122212122222121121112112111111111111111111111111111", "positions_angstrom": [[6.141, 8.973, 7.317], [0.392, 3.992, 12.291], [9.391, 1.949, 9.077], [10.166, 5.298, 6.271], [0.923, 7.732, 9.863], [6.963, 2.756, 8.429], [8.38, 3.229, 9.274], [4.216, 1.074, 16.107], [1.742, 6.793, 5.499], [4.619, 8.882, 10.465], [8.683, 5.002, 6.877], [8.61, 0.205, 11.065], [9.401, 3.338, 12.342], [2.435, 0.312, 11.17], [5.403, 3.307, 6.471], [3.148, 7.397, 7.675], [1.824, 9.548, 8.0], [3.17, 6.574, 6.271], [3.683, 3.306, 8.449], [4.172, 9.455, 9.066], [7.963, 8.47, 11.966], [9.719, 1.808, 12.725], [9.461, 6.465, 11.106], [3.19, 2.658, 9.816], [4.594, 7.254, 10.366], [0.199, 6.823, 6.021], [8.494, 9.266, 6.593], [4.538, 7.1, 5.542], [6.724, 8.22, 5.021], [4.405, 2.512, 10.89], [6.557, 0.47, 12.619], [7.877, 6.436, 6.655], [0.592, 8.653, 8.587], [2.048, 3.695, 10.314], [10.077, 9.801, 9.07], [9.04, 0.409, 9.502], [0.462, 7.104, 11.272], [7.283, 9.915, 11.636], [7.638, 0.006, 8.831], [7.939, 6.928, 11.393], [5.645, 8.653, 13.907], [3.407, 5.007, 6.522], [8.854, 4.558, 8.45], [1.64, 6.046, 11.593], [5.357, 8.448, 5.96], [8.634, 4.063, 13.572], [4.016, 9.436, 6.302], [2.116, 1.176, 12.503], [8.147, 7.855, 5.811], [7.968, 3.675, 6.191], [6.979, 1.038, 6.484], [7.304, 10.127, 7.304], [4.691, 3.67, 11.977], [5.54, 5.982, 9.904], [6.096, 9.44, 10.675], [4.506, 4.257, 7.438], [0.11, 7.644, 7.423], [5.345, 5.358, 8.351], [0.276, 8.113, 12.548], [3.329, 9.028, 7.75], [9.567, 7.525, 5.043], [6.842, 2.643, 6.819], [8.501, 3.494, 10.905], [1.74, -0.265, 18.03], [3.61, 9.652, 11.526], [6.215, 1.586, 13.742], [5.317, 4.866, 11.061], [3.642, 10.044, 16.312], [7.063, 6.565, 10.064], [1.825, 4.443, 11.731], [0.993, 10.096, 11.032], [2.661, 1.138, 9.78], [10.546, 2.994, 23.607], [1.949, 5.816, 19.418], [3.528, 9.811, 19.942], [10.544, 9.684, 22.082], [5.295, 8.566, 21.794], [7.093, 4.601, 19.97], [5.291, 5.678, 19.498], [5.294, 5.844, 21.595], [5.295, 3.314, 21.785], [7.042, 2.995, 23.604], [6.856, 1.988, 19.386], [8.794, 8.569, 21.789], [5.206, 0.691, 19.424], [7.044, 4.433, 22.075], [10.547, 5.8, 23.547], [10.542, 0.551, 23.558], [8.159, 1.792, 17.321], [1.794, 8.564, 21.79], [10.55, 5.109, 19.84], [5.724, 3.001, 13.063], [1.794, 7.092, 23.178], [3.621, 1.8, 19.733], [1.588, 0.032, 15.948], [8.795, 3.319, 21.793], [4.57, 6.053, 14.075], [6.761, 6.951, 18.923], [7.547, 1.501, 14.681], [7.273, 8.757, 18.176], [5.302, 0.593, 21.598], [8.794, 5.846, 21.592], [3.541, 8.24, 23.609], [9.006, -0.389, 17.954], [3.493, 4.608, 19.975], [5.286, 4.287, 18.028], [8.573, 4.808, 15.388], [1.794, 1.845, 23.183], [8.678, 5.768, 19.395], [5.294, 7.093, 23.181], [1.562, 9.742, 14.158], [4.96, 1.065, 14.65], [10.547, 4.431, 22.075], [3.545, 5.797, 23.551], [1.799, 5.841, 21.593], [10.543, 8.241, 23.606], [3.544, 9.678, 22.08], [10.602, 8.848, 18.352], [7.044, 5.801, 23.55], [7.045, 8.242, 23.607], [8.796, 0.599, 21.598], [1.692, 1.118, 19.576], [1.796, 3.312, 21.789], [9.122, 7.534, 18.541], [3.546, 2.992, 23.606], [3.545, 4.43, 22.076], [8.794, 7.096, 23.177], [5.296, 1.847, 23.18], [3.547, 0.55, 23.55], [8.724, 0.991, 19.472], [1.79, 0.592, 21.6], [1.766, 6.954, 14.55], [7.211, 6.206, 12.654], [7.045, 9.684, 22.082], [0.279, 0.157, 12.77], [10.556, 9.954, 20.014], [10.36, 3.934, 15.906], [8.795, 1.846, 23.184], [5.366, 9.427, 18.221], [10.362, 1.993, 19.674], [7.049, 0.552, 23.558], [9.438, 9.666, 14.286], [7.21, 9.901, 19.892], [3.462, 8.704, 18.209], [3.226, 4.164, 12.556], [2.721, 1.798, 15.873], [10.398, 1.053, 15.926], [6.929, 3.37, 17.736], [0.064, 8.065, 14.497], [4.072, 9.787, 13.613], [0.514, 8.72, 16.331], [1.866, 5.21, 17.473], [1.597, 7.685, 18.852], [2.92, 4.254, 15.398], [7.143, 6.42, 15.581], [1.553, 3.557, 16.552], [9.58, 6.602, 14.879], [8.394, 4.673, 17.696], [8.536, 0.477, 15.927], [7.42, 9.501, 16.244], [3.176, 6.129, 15.338], [6.911, 3.668, 15.927], [3.74, 7.278, 16.641], [3.879, 7.031, 19.262], [6.224, 6.98, 14.088], [5.086, 1.597, 17.363], [1.805, 2.641, 18.137], [3.711, 3.248, 18.634]]}, "run_times": ["melt and quench of 2 cells with the learned potential PET-MAD, 64 runs (168 atoms): 2,368 to 6,025 s each on 4 vCPUs (AMD EPYC, Intel Xeon).", "r²SCAN relaxation, 128 runs (168 atoms): 86 to 1,017 s each on 16 vCPUs (AMD EPYC, Intel Xeon).", "HSE06 single point, 4 runs (168 atoms): 381 to 480 s each on 16 vCPUs (AMD EPYC)."]}